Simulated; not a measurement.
{"formula": "Ba3In2F12", "space_group": "P4/mbm", "property": "quasiparticle band gap", "method": {"name": "G₀W₀ from r²SCAN, without phonons or spin–orbit coupling, but for the values that name the coupling", "program": "dft", "known_error": "In our tests on 11 crystals to which it gave over 7 eV, G₀W₀ from r²SCAN missed the measured band gap by 0.45 eV on average and by up to 0.9, and was too wide in all five oxides and too narrow in three of four fluorides."}, "notes": ["For the gap with spin–orbit coupling, each band edge is moved as the coupling moves it in r²SCAN.", "Excitons absorb light below this gap: in our calculations on halides by 0.1 eV in a network with a narrow gap, as in PbI₂, and by 0.5 to 2.3 eV where the gap is wide or the complexes are separate, as in NaCl, LiF and Cs₂TiBr₆.", "The DFT code gives the quasiparticle levels, and our own scripts extrapolate them in plane waves and k-points and interpolate them onto a denser mesh of k-points.", "Coordinates of k are in the reciprocal axes of the conventional cell."], "caution": "Some of these results are doubtful; see the notes after them.", "structure": {"cell": {"a": 9.546, "c": 5.646}, "sites": [["Ba", "2a", 0, 0, 0], ["Ba", "4h", 0.1798, 0.6798, 0.5], ["In", "4g", 0.367, 0.867, 0], ["F", "4f", 0, 0.5, 0.2222], ["F", "4g", 0.2066, 0.7066, 0], ["F", "16l", 0.0564, 0.2264, 0.2581]], "relaxed_in": "r²SCAN", "starting_structure": "a calculated one from the Materials Project"}, "values": {"band_gap_eV": 8.9, "gap_type": "direct, or nearly so", "valence_top_at": "Γ", "conduction_bottom_at": "Γ", "least_direct_gap_eV": 8.9, "numerical_error_eV": 0.13, "quasiparticle_weight_at_valence_top": 0.79, "quasiparticle_weight_at_conduction_bottom": 0.87, "gap_between_the_same_states_in_r²SCAN_eV": 5.66, "gap_between_the_same_states_with_bare_exchange_eV": 17.3, "band_gap_with_spin_orbit_eV": 8.89, "least_direct_gap_with_spin_orbit_eV": 8.89}, "ground_state": {"method": "r²SCAN", "program": "dft", "energy_above_hull_meV_per_atom": 0, "band_gap_eV": 5.66, "magnetic_order": "none"}, "notes_on_the_results": {"notes": ["Other k-points, in another valley or along a flat band, lie so near an edge in energy that whether the gap is direct is too close to tell. Taken at face value, the valence band is 0.03 eV lower at a point near k = (0, 0, 0.3) than at Γ.", "On 16 k-points, with the screening and the empty bands cut off at 100 eV, G₀W₀'s gap is an unconverged 8.35 eV. Extrapolating the mesh, from 8 and 16 points, changes that by 0.00 eV. Extrapolating the basis, by runs with harder PAW files and cutoffs of up to 260 eV on a coarser mesh, and by a remainder that is fitted to higher cutoffs in small cells, changes it by +0.55 eV. The numerical error is about ±0.13 eV, mostly from the basis.", "Leaving out phonons usually makes so wide a gap wider than the real one, but G₀W₀ itself can fall short here, and the two errors then partly cancel: against measured gaps with the phonons' narrowing removed, G₀W₀ from r²SCAN was 0.3 eV too narrow in MgO and 0.9 in LiF.", "Spin–orbit coupling changes r²SCAN's gap by under 0.02 eV."]}, "run_times": {"this_property": ["G₀W₀@r²SCAN quasiparticle energies with their ground state, 3 runs (34 atoms): from 46 s (8 k-points, 1,308 bands, 100 eV screening cutoff) to 1.8 min (2 k-points, 2,632 bands, 165 eV screening cutoff) on 16 vCPUs (AMD EPYC), summing to 4.0 min.", "G₀W₀@r²SCAN quasiparticle energies with their ground state, 2 runs (34 atoms, 2 k-points): 51 s (1,308 bands, 100 eV screening cutoff) and 1.8 min (1,413 bands, 105 eV screening cutoff) on 4 vCPUs (AMD EPYC).", "G₀W₀@r²SCAN quasiparticle energies with their ground state (34 atoms, 2 k-points, 5,053 bands, 260 eV screening cutoff): 3.2 min on 60 vCPUs (Intel Xeon).", "r²SCAN single point with band energies (34 atoms, 16 k-points, bands at 2 k-points): 10 s on 4 vCPUs (AMD EPYC).", "r²SCAN+SOC single point with band energies (34 atoms, 16 k-points, with a search for the band edges over many further k-points): 33 s on 16 vCPUs (AMD EPYC).", "Together these used 4.6 vCPU-hours."]}}